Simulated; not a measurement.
{"formula": "NaPdPSe4", "space_group": "I4/mcm", "property": "spin–orbit splittings at the band edges", "method": {"name": "r²SCAN with spin–orbit coupling", "program": "dft", "known_error": "In our tests on 11 semiconductors with no atom heavier than tellurium, r²SCAN's split-off energies were typically 5% under the measured ones (in Carrier and Wei, arXiv:cond-mat/0403409), while its gaps are usually too narrow, and its spin splittings have had only one test against measurement (Sakano et al., arXiv:1205.3005)."}, "notes": ["The bands, and so the gap, were made self-consistent with spin–orbit coupling, with no atom moved.", "The crystal has an inversion, which with time reversal keeps every level twofold, so no band's spins are split.", "Coordinates of k are in the reciprocal axes of the conventional cell."], "caution": "The crystal's structure or ground state is in some doubt; see the notes after the results.", "structure": {"cell": {"a": 7.478, "c": 13.017}, "sites": [["Na", "4a", 0, 0, 0.25], ["Pd", "4d", 0, 0.5, 0], ["P", "4b", 0, 0.5, 0.25], ["Se", "16l", 0.158, 0.658, 0.1377]], "relaxed_in": "r²SCAN+rVV10", "starting_structure": "a calculated one, made by putting other elements into a structure from the Materials Project or the Crystallography Open Database and relaxing it with the learned potential PET-OMat"}, "values": {"r²SCAN_gap_without_the_coupling_eV": 0.98, "r²SCAN_gap_with_the_coupling_eV": 0.98, "valence_top_at": "zone-boundary point k = (0, 0, 1)", "conduction_bottom_at": "zone-boundary point k = (0.5, 0.5, 0)", "valence_spin_splitting_meV": 0, "valence_spin_splitting_coefficient_α_eV_Å": 0, "conduction_spin_splitting_meV": 0, "conduction_spin_splitting_coefficient_α_eV_Å": 0}, "ground_state": {"method": "r²SCAN+rVV10", "program": "dft", "energy_above_hull_meV_per_atom": 15, "magnetic_order": "none"}, "notes_on_the_results": {"notes": ["Without the coupling, neither edge is a threefold level that lies clear of the other bands, so no split-off energy is given.", "The remaining notes are on the crystal's structure and ground state.", "At its size, the gap in r²SCAN+rVV10 is typically 20 to 40% too narrow, by our tests, and can be under half the real one."]}, "run_times": {"this_property": ["r²SCAN single point, 2 runs (14 atoms): 12 s (3×3×3 k-mesh) and 27 s (5×5×5 k-mesh) on 4 vCPUs (Intel Xeon).", "r²SCAN single point with band energies, 2 runs (14 atoms, 3×3×3 k-mesh): 14 s (bands at 7 k-points) and 21 s (bands at 30 k-points) on 4 vCPUs (Intel Xeon).", "r²SCAN+SOC single point with band energies (14 atoms, 3×3×3 k-mesh, with a search for the band edges over many further k-points): 6 s on 16 vCPUs (AMD EPYC).", "Together these used 6.5 vCPU-minutes."]}}